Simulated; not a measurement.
{"formula": "Ca3Ag2Zn", "space_group": "Cmmm", "property": "orbital make-up of the electronic states", "method": {"name": "r²SCAN, with Löwdin's projections of the states", "program": "our DFT code", "known_error": "In our tests on 61 crystals, our DFT code and VASP agreed within 0.05 eV on a centre and 1 point on a share nine times in ten, but another choice of orbitals often changes a share by 10 to 60% of itself, and typically moves a centre by 0.1 eV, or by 0.3 for an early metal's d and 0.7 for a metal's p."}, "notes": ["Our DFT code projects the states on free atoms' orbitals, made orthogonal by Löwdin's method, and our own script averages over energy, so counts and shares are approximate.", "A shell's centre is the mean energy of the middle 80% of its filled states, over all its element's atoms, and its marks are the means around their 10% and 90% points. Its count includes its share of the bonds, so a formally empty shell has one too.", "In our tests against measurement (in arXiv:1505.05245 and arXiv:2007.11150), r²SCAN put the d states of Zn and Cd 1.6 to 3.2 eV too high.", "Energies are from the Fermi level, and states are counted down to −12 eV, or −17 for Zn 3d. A shell may have gaps between its marks, so its centre is a mean and needn't be a level. Weight in a distant band can pull a mark far out, and the centre too.", "Densities of states are of both spins, and are converged to about 5%, except beside narrow peaks and in dips. Those at the Fermi level are averaged over about 0.1 eV, so beside a steep edge they take in its tail.", "The empty d shell of Ca is projected on for the shares, and not for the counts.", "The d shell of Ca is wide enough to take in part of the neighbours' states, so its weight at the Fermi level can be too high."], "caution": "Some of these results are doubtful; see the notes after them.", "structure": {"cell": {"a": 5.198, "b": 15.623, "c": 3.665}, "sites": [["Ca", "2a", 0, 0, 0], ["Ca", "4i", 0, 0.3343, 0], ["Ag", "4j", 0, 0.1662, 0.5], ["Zn", "2c", 0.5, 0, 0.5]], "relaxed_in": "r²SCAN", "starting_structure": "a calculated one from the Alexandria database"}, "values": {"filled_shells": {"Ag 4d": {"electrons_per_atom": 9.9, "centre_eV": -4.97, "lower_mark_eV": -5.2, "upper_mark_eV": -4.7}, "Zn 3d": {"electrons_per_atom": 10.0, "centre_eV": -7.22, "lower_mark_eV": -7.3, "upper_mark_eV": -7.2}}, "states_at_the_fermi_level_per_eV_per_atom": 0.75, "mean_states_per_eV_per_atom_in_ranges_from_the_fermi_level": {"−1.5 to 0 eV": 0.42, "−0.3 to 0 eV": 0.79, "0 to 0.3 eV": 0.7, "0 to 1.5 eV": 0.56}, "shares_at_the_fermi_level_percent": {"Ca 3d": 51, "Ag 4d": 2, "the rest": 47}, "states_at_the_fermi_level_per_eV_per_atom_of_its_element": {"Ca 3d": 0.76, "Ag 4d": 0.035, "Zn 3d": 0.005}}, "ground_state": {"method": "r²SCAN", "program": "our DFT code", "energy_above_hull_meV_per_atom": 40, "magnetic_order": "none"}, "notes_on_the_results": {"notes": ["Within 1.5 eV of the Fermi level the density of states, per eV and atom and averaged over about 0.1 eV, is highest (0.79) at −0.15 eV. Within 1.5 eV of the Fermi level it is lowest (0.21) at −1.45 eV.", "The rest of the states lies in shells that aren't named, such as most elements' outer s, or in no orbital, as between the atoms. At the Fermi level it is so large that the named shells are a poor description. Most metals' empty p shells aren't projected on, so their neighbours' counts and shares take in part of that weight."]}, "run_times": {"this_property": ["Our DFT code, r²SCAN single point with density of states, 2 runs (6 atoms, 490 k-points, 3,042-point k-mesh for the density of states): 16 to 23 s each on 16 vCPUs.", "Of these, the runs added for the analysis of the shells (methods run: r²SCAN) used 4.3 vCPU-minutes.", "Of these, the runs added for the analysis of the Fermi level (methods run: r²SCAN) used 6.1 vCPU-minutes.", "A calculation may also rest on runs that weren't added for it."]}}